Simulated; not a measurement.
{"formula": "CeAuGe", "space_group": "P6_3mc", "property": "magnetic moments under pressure", "method": {"name": "r²SCAN, from cells of slightly less and more volume with the shape and atoms relaxed, at 0 K", "program": "dft", "known_error": "In our tests of r²SCAN on three strongly magnetic metals, the net moment's fall with pressure was within 12% of the measured one in two of them, but three times too small in YFe₂, and in 29 crystals whose d ln m/d ln V was 1 or more, another meta-GGA found no magnetic order in half, and typically differed by a factor of two in the rest."}, "notes": ["The values leave out spin–orbit coupling.", "The remaining notes are on the crystal's structure and ground state.", "r²SCAN leaves the 4f electron of trivalent Ce at the Fermi level, which can make an insulator a metal. A partly filled 4f shell has several states in r²SCAN, and a calculation can end in one that is up to 0.1 eV per atom above the lowest.", "r²SCAN can give a metal moments that are too large, or that the real one lacks, and can choose the wrong order."], "caution": "Some of these results are doubtful; see the notes after them.", "values": {"log_moment_slope_with_log_volume": null, "hydrostatic_bulk_modulus_GPa": null}, "structure": {"cell": {"a": 4.47, "c": 8.046}, "sites": [["Ce", "2a", 0, 0, 0], ["Au", "2b", "1/3", "2/3", 0.2355], ["Ge", "2b", "1/3", "2/3", 0.7744]], "relaxed_in": "r²SCAN", "starting_structure": "a measured one from the Crystallography Open Database"}, "ground_state": {"method": "r²SCAN", "program": "dft", "energy_above_hull_meV_per_atom": 0, "magnetic_order": "antiferromagnetic", "kind_of_order_is_decided_in_this_method": false}, "notes_on_the_results": {"notes": ["Under pressure the cell's shape doesn't follow smoothly, so the numbers that follow may be far off, and don't count as results. With 2% less and more volume (steps of 0.02 in ln V), and the shape and atoms relaxed, in the same magnetic order, the pressure changes by +1.75 and −1.60 GPa, which is a bulk modulus of 83.6 GPa. Each 1% of volume changes a by 0.26% and c by 0.47%. The integral of the spin density's size, which is 0.38 μB per atom, changes by −0.76% when squeezed and by +0.73% when stretched, so d ln m/d ln V is 0.37.", "Its elastic constants didn't settle whether the structure is mechanically stable, and these results are for it with its symmetry kept.", "The remaining notes are on the crystal's structure and ground state.", "The magnetic order is undecided, since the states that were compared may fill their orbitals differently.", "Spin–orbit coupling takes the ground state's density of states at the Fermi level from 0.08 to 0.22 per eV per atom."]}, "run_times": {"this_property": ["r²SCAN relaxation in a fixed cell, 11 runs (12 atoms, 320 k-points, spin-polarised): from 3.0 min (2 steps) to 8.8 min (4 steps) on 16 vCPUs (AMD EPYC), summing to 63 min."]}}